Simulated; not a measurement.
{"material": "amorphous SiO₂/largely crystalline HfO₂ with an oxide layer of 75% Dy and 25% Y", "family": "dipole layers between amorphous silica and largely crystalline hafnia", "design": {"dopant": "Y", "codopant": "Dy", "share": 75}, "added_cations_1e14_per_cm2": {"Dy": 5.44, "Y": 1.81}, "method": "Learned potentials made this structure. NEP89 quenched the two films, and PET-MAD relaxed them, and then, with every mass set to 25 u, melted the middle of the stack at 5000 K, held it at 3200 K for 4.5 ps, cooled it to 1400 K in 9 ps and then to 100 K, and relaxed it. r²SCAN in our DFT code at 500 eV (PAW, Γ point, dipole correction) then relaxed it for up to 12 steps, towards 0.12 eV/Å. Atoms tagged 0 stayed where the potentials put them, and those tagged 2 moved as one body. The undoped stacks' and crystalline oxides' values were calculated beforehand in our DFT code, with the same PAW files. A threshold shift is the vacuum step of a blank, which is the same stack with a layer of HfO₂, less this stack's. The learned potential is poor for open 4f shells, so it melted Y in place of Dy, and only the DFT relaxation tells the two apart. There Dy is trivalent, with its 4f electrons held in the core, so their levels are left out of the gap.", "check_against_measurements": "This method missed its check: for six elements, differences between mean shifts were 0.32 V off, where 0.25 was allowed and predicting no change gives 0.44. That supports a large change's direction, and not its size. The other quantities are unchecked. Measured with Dy alone, in other stacks: about −0.25 V from a 1 nm cap, of which an unknown share reached the interface (Van Elshocht et al., Journal of Vacuum Science and Technology B 27, 209, 2009). Measured with Y alone, in other stacks: −0.14 V for 0.1 nm of its oxide, and −0.22 V for 0.7 nm (Zheng et al., IEEE Transactions on Electron Devices, 2022).", "limits": "There is no silicon channel, gate metal or fixed charge, and the layer was put at the interface by hand. The potentials have no explicit long-range electrostatics. PET-MAD's energies favour large dipoles more than r²SCAN's do, so it probably exaggerates differences between layers. The slab's free faces can set its gap. The melt's height is fixed by an assumed volume for each oxide, which the added thickness mostly repeats.", "note": "This is one small glass. Its step scatters from glass to glass by 0.6 to 1.2 V, depending on the layer, so only the mean of many is a prediction. A state's shares are as our DFT code divides it among the atoms, and another division would give other shares.", "caution": "Some of these results are doubtful; see the notes after them.", "zero_of_the_shifts": "The blank only adds HfO₂ to HfO₂, which should shift nothing, yet its vacuum step lies 0.26 ± 0.05 V from that of the stack with no layer, for an unknown cause. So the zero of these shifts is unsure by about that much, and those from the blank were mostly more negative than the measured ones.", "threshold_shift_of_all_cells_V": {"mean": -0.321, "standard_error": 0.068, "cells": 128, "mean_from_the_stack_with_no_layer": -0.056}, "r2SCAN": {"vacuum_step_hafnia_less_silica_eV": -2.039, "slab_gap_eV": 3.718, "highest_filled_state_shares": {"O": 0.93, "Si": 0.0, "Hf": 0.01, "Dy": 0.06, "Y": 0.0}, "lowest_empty_state_shares": {"O": 0.39, "Si": 0.0, "Hf": 0.61, "Dy": 0.0, "Y": 0.0}, "threshold_shift_V": 0.514, "largest_force_left_eV_per_angstrom": 0.094, "dopants": {"Dy": {"effective_coordination_number": 5.16, "oxygen_bond_angstrom": 2.257, "share_of_its_oxygens_on_Si": 0.44, "share_of_its_oxygens_on_Hf": 0.48}, "Y": {"effective_coordination_number": 5.71, "oxygen_bond_angstrom": 2.298, "share_of_its_oxygens_on_Si": 0.09, "share_of_its_oxygens_on_Hf": 0.82}}, "Si_O_Si_bridges": 44, "oxygens_on_one_Si": 9, "O_O_bonds": 0}, "structure_from_the_learned_potentials": {"cell_angstrom": [10.5, 10.5, 29.0], "elements": "O Si Si O O O Si O O O O Si O Si Si O Si Si O O O Si Si O O O O O O O O O Si O O O Si Si O O O Si O O O O Si O Si O Si O O O O Si O O Si Si O O Si Si O O Si O Si O O O Hf O O Hf O O Hf O O O Hf Hf Hf O O Hf O O Hf O O Hf O O O Hf O O O O O O Hf Hf O O O O O O O O O O O Hf Hf O O O O O O Hf Hf O O Hf O O Hf Hf Hf O O O O Hf O Hf Hf Hf Dy Dy O Dy O O Dy O O Dy O O O O Y O O Dy O Y", "tags": "11011110011110101111101110110111100101000000001100000110011111001001000012212211222112212211122211111112211121121222122111212212221122222111122111111111111111111111", "positions_angstrom": [[0.28, 4.399, 10.116], [1.62, 7.979, 9.257], [0.545, 3.571, 8.709], [1.346, 2.307, 9.386], [7.108, 2.552, 12.157], [1.951, 6.254, 18.145], [5.99, 3.091, 11.08], [4.433, 6.752, 5.122], [5.133, 9.379, 5.618], [7.184, 10.083, 9.789], [4.855, 5.536, 9.343], [3.436, 4.397, 12.671], [8.541, 0.274, 12.455], [8.955, 9.348, 6.759], [1.552, 9.506, 13.552], [5.259, 4.156, 5.178], [0.617, 4.912, 11.693], [9.462, 7.226, 10.775], [10.208, 6.248, 11.813], [6.752, 4.047, 9.993], [0.099, 9.109, 17.041], [8.358, 6.497, 8.012], [3.409, 9.811, 11.119], [5.488, 1.775, 10.183], [4.811, 3.848, 11.865], [4.256, 7.725, 7.56], [8.729, 6.422, 9.56], [4.161, 5.761, 13.486], [6.817, 6.023, 7.936], [2.027, 8.296, 14.525], [9.75, 0.226, 10.277], [8.377, 8.119, 11.53], [6.23, 0.813, 9.113], [9.848, 2.943, 7.735], [9.446, 10.3, 7.973], [2.878, 9.793, 12.678], [4.066, 5.213, 5.556], [1.88, 1.872, 10.862], [5.896, 3.523, 7.588], [5.955, 1.586, 5.663], [10.474, 4.151, 5.445], [6.244, 3.152, 6.042], [1.408, 8.662, 7.796], [2.59, 8.597, 5.555], [10.284, 9.016, 5.833], [8.441, 7.936, 7.332], [7.702, 1.495, 13.231], [8.862, 2.003, 14.213], [6.064, 0.06, 6.276], [7.864, 3.404, 5.856], [1.165, 8.214, 6.263], [2.559, 4.74, 5.108], [1.379, 4.453, 7.612], [7.658, 1.575, 8.688], [2.931, 0.721, 10.506], [1.242, 4.994, 6.06], [0.971, 6.608, 6.091], [2.414, 6.568, 9.025], [10.042, 0.1, 11.83], [8.581, 0.314, 9.201], [4.96, 9.526, 11.128], [6.545, 0.569, 13.881], [9.262, 3.897, 6.52], [3.867, 6.323, 8.349], [2.601, 8.741, 10.254], [5.434, 0.229, 7.776], [4.122, 8.143, 5.961], [0.17, 7.967, 9.948], [6.134, 4.733, 8.65], [9.126, 5.378, 7.162], [7.634, 10.082, 6.119], [3.843, 5.244, 7.155], [3.791, 2.096, 18.317], [5.554, 7.712, 22.075], [5.553, 10.435, 21.881], [0.33, 2.518, 18.191], [9.054, 7.712, 22.073], [7.306, 5.226, 23.836], [0.436, 7.605, 18.458], [7.32, 6.329, 20.188], [9.056, 10.435, 21.882], [0.303, 2.785, 23.886], [9.054, 3.933, 23.463], [9.006, 5.087, 19.662], [7.227, 2.32, 18.391], [3.803, 5.226, 23.836], [9.052, 2.461, 22.073], [3.83, 7.265, 17.984], [3.803, 8.034, 23.888], [7.303, 2.784, 23.892], [9.103, 10.38, 19.855], [0.326, 1.143, 20.258], [6.793, 4.632, 15.298], [9.055, 9.182, 23.465], [0.304, 8.034, 23.888], [0.305, 10.477, 23.839], [0.147, 2.426, 16.184], [2.117, 4.882, 19.699], [4.027, 8.755, 16.395], [5.166, 8.568, 18.86], [2.205, 3.443, 18.071], [7.576, 9.133, 19.658], [0.14, 9.062, 19.87], [0.303, 5.227, 23.836], [2.054, 3.932, 23.463], [3.923, 7.437, 14.543], [3.775, 6.304, 20.087], [7.453, 1.851, 16.43], [7.304, 10.475, 23.838], [5.706, 0.844, 18.256], [7.355, 1.134, 20.223], [9.056, 5.186, 21.879], [5.396, 3.381, 17.907], [2.055, 10.435, 21.881], [5.554, 5.186, 21.88], [5.554, 2.461, 22.076], [7.476, 9.35, 16.62], [5.554, 3.933, 23.463], [7.303, 6.597, 22.363], [0.271, 3.895, 19.729], [7.25, 3.83, 19.811], [3.837, 3.687, 19.955], [2.054, 2.46, 22.074], [8.931, 3.688, 17.953], [3.804, 2.785, 23.889], [3.804, 1.346, 22.364], [5.502, 4.897, 19.719], [7.304, 8.034, 23.89], [2.053, 5.186, 21.88], [2.054, 9.182, 23.464], [9.171, 1.044, 18.224], [3.773, 0.74, 20.055], [0.303, 6.596, 22.362], [5.555, 9.182, 23.465], [0.302, 1.346, 22.363], [2.054, 7.712, 22.072], [3.804, 10.476, 23.84], [1.8, 0.924, 18.198], [3.808, 1.204, 16.476], [1.866, 10.266, 19.831], [0.312, 6.373, 20.224], [7.303, 1.346, 22.365], [3.803, 6.597, 22.362], [5.759, 10.147, 19.813], [8.561, 3.622, 15.671], [5.67, 10.332, 15.855], [2.488, 2.877, 11.94], [4.804, 4.341, 15.658], [0.667, 1.294, 11.946], [5.558, 6.091, 18.096], [1.227, 2.51, 13.981], [3.175, 3.609, 14.158], [1.194, 0.235, 14.584], [2.196, 9.985, 16.497], [9.192, 6.551, 18.164], [2.211, 5.285, 11.933], [2.377, 8.763, 18.573], [0.129, 3.986, 12.934], [9.125, 0.212, 16.155], [0.241, 9.338, 12.584], [5.498, 8.543, 14.114], [6.68, 9.197, 12.297], [3.883, 6.246, 16.156], [7.193, 7.606, 18.159]]}, "structure_after_r2SCAN": {"cell_angstrom": [10.5, 10.5, 29.0], "elements": "O Si Si O O O Si O O O O Si O Si Si O Si Si O O O Si Si O O O O O O O O O Si O O O Si Si O O O Si O O O O Si O Si O Si O O O O Si O O Si Si O O Si Si O O Si O Si O O O Hf O O Hf O O Hf O O O Hf Hf Hf O O Hf O O Hf O O Hf O O O Hf O O O O O O Hf Hf O O O O O O O O O O O Hf Hf O O O O O O Hf Hf O O Hf O O Hf Hf Hf O O O O Hf O Hf Hf Hf Dy Dy O Dy O O Dy O O Dy O O O O Y O O Dy O Y", "tags": "11011110011110101111101110110111100101000000001100000110011111001001000012212211222112212211122211111112211121121222122111212212221122222111122111111111111111111111", "positions_angstrom": [[0.268, 4.311, 10.162], [1.643, 7.969, 9.23], [0.545, 3.571, 8.709], [1.516, 2.378, 9.239], [7.382, 2.622, 11.933], [2.169, 6.482, 17.616], [6.157, 3.137, 10.989], [4.433, 6.752, 5.122], [5.133, 9.379, 5.618], [7.326, 10.255, 9.784], [4.851, 5.523, 9.352], [3.596, 4.506, 12.456], [8.735, 0.238, 12.248], [8.955, 9.348, 6.759], [1.65, 9.534, 13.2], [5.259, 4.156, 5.178], [0.664, 4.927, 11.683], [9.508, 7.204, 10.73], [10.243, 6.246, 11.796], [6.892, 4.103, 9.918], [0.26, 9.363, 16.641], [8.358, 6.497, 8.012], [3.543, 9.854, 10.907], [5.56, 1.843, 10.145], [5.032, 3.9, 11.814], [4.256, 7.725, 7.56], [8.782, 6.378, 9.539], [4.323, 5.942, 13.075], [6.817, 6.023, 7.936], [2.011, 8.274, 14.131], [9.804, 0.818, 10.104], [8.442, 8.109, 11.461], [6.238, 0.844, 9.071], [9.848, 2.943, 7.735], [9.446, 10.3, 7.973], [3.107, 9.83, 12.508], [4.066, 5.213, 5.556], [2.082, 1.968, 10.69], [5.896, 3.523, 7.588], [5.955, 1.586, 5.663], [10.474, 4.151, 5.445], [6.244, 3.152, 6.042], [1.408, 8.662, 7.796], [2.59, 8.597, 5.555], [10.284, 9.016, 5.833], [8.441, 7.936, 7.332], [7.915, 1.506, 12.953], [9.134, 1.988, 13.857], [6.064, 0.06, 6.276], [7.864, 3.404, 5.856], [1.165, 8.214, 6.263], [2.559, 4.74, 5.108], [1.379, 4.453, 7.612], [7.584, 1.654, 8.468], [3.056, 0.764, 10.322], [1.242, 4.994, 6.06], [0.971, 6.608, 6.091], [2.417, 6.552, 9.028], [10.218, 0.313, 11.564], [8.618, 0.555, 9.072], [5.086, 9.594, 10.758], [6.679, 0.66, 13.533], [9.262, 3.897, 6.52], [3.867, 6.323, 8.349], [2.63, 8.762, 10.197], [5.434, 0.229, 7.776], [4.122, 8.143, 5.961], [0.195, 7.952, 9.903], [6.134, 4.733, 8.65], [9.126, 5.378, 7.162], [7.634, 10.082, 6.119], [3.843, 5.244, 7.155], [4.003, 2.334, 17.772], [5.792, 7.97, 21.517], [5.791, 10.693, 21.324], [0.532, 2.732, 17.768], [9.292, 7.969, 21.516], [7.544, 5.483, 23.278], [0.663, 7.835, 17.976], [7.542, 6.572, 19.644], [9.294, 10.692, 21.324], [0.541, 3.042, 23.328], [9.292, 4.19, 22.905], [9.238, 5.327, 19.103], [7.479, 2.578, 17.785], [4.041, 5.484, 23.279], [9.29, 2.718, 21.516], [4.052, 7.491, 17.469], [4.041, 8.292, 23.33], [7.542, 3.042, 23.334], [9.316, 10.595, 19.306], [0.538, 1.403, 19.703], [7.214, 4.914, 14.829], [9.293, 9.439, 22.907], [0.543, 8.291, 23.33], [0.543, 10.734, 23.281], [0.43, 2.516, 15.758], [2.349, 5.116, 19.161], [4.099, 8.948, 15.878], [5.401, 8.86, 18.23], [2.402, 3.661, 17.596], [7.794, 9.367, 19.106], [0.372, 9.307, 19.394], [0.541, 5.484, 23.279], [2.293, 4.189, 22.905], [3.998, 7.615, 14.087], [4.02, 6.566, 19.54], [7.713, 2.171, 15.876], [7.542, 10.732, 23.281], [5.948, 1.096, 17.675], [7.579, 1.376, 19.672], [9.294, 5.443, 21.321], [5.6, 3.628, 17.339], [2.293, 10.692, 21.324], [5.793, 5.444, 21.322], [5.793, 2.718, 21.518], [7.674, 9.576, 16.13], [5.793, 4.19, 22.905], [7.542, 6.854, 21.805], [0.498, 4.154, 19.261], [7.496, 4.086, 19.216], [4.088, 3.948, 19.418], [2.293, 2.718, 21.516], [9.243, 3.943, 17.397], [4.042, 3.042, 23.331], [4.042, 1.603, 21.807], [5.754, 5.151, 19.17], [7.543, 8.291, 23.332], [2.291, 5.443, 21.322], [2.292, 9.439, 22.906], [9.356, 1.294, 17.711], [4.021, 0.99, 19.505], [0.541, 6.854, 21.804], [5.793, 9.44, 22.907], [0.541, 1.603, 21.806], [2.292, 7.97, 21.514], [4.042, 10.733, 23.282], [2.028, 1.154, 17.714], [3.949, 1.369, 15.971], [2.087, 10.494, 19.311], [0.552, 6.628, 19.695], [7.541, 1.604, 21.807], [4.042, 6.854, 21.804], [6.0, 10.411, 19.243], [8.997, 3.877, 15.022], [5.794, 10.45, 15.441], [2.738, 2.98, 11.731], [5.215, 4.633, 15.222], [0.889, 1.445, 11.792], [5.806, 6.329, 17.538], [1.584, 2.556, 13.808], [3.412, 3.789, 13.965], [1.254, 0.268, 14.211], [2.343, 10.197, 16.072], [9.43, 6.792, 17.644], [2.257, 5.323, 11.817], [2.596, 8.979, 18.097], [0.252, 4.064, 13.017], [9.342, 0.432, 15.652], [0.454, 9.465, 12.097], [5.633, 8.657, 13.773], [6.793, 9.28, 12.024], [4.103, 6.445, 15.685], [7.443, 7.842, 17.583]]}, "notes_on_the_results": {"known_limit": "Where our DFT code holds a lanthanide's 4f shell in the core, it uses pslibrary's PAW files with an added f projector. That projector was set by agreement with VASP, so a repeat in VASP isn't wholly independent. "}, "run_times": ["melt and quench of 2 cells with the learned potential PET-MAD, 64 runs (164 atoms): 2,912 to 4,964 s each on 4 vCPUs (AMD EPYC, Intel Xeon).", "r²SCAN relaxation in our DFT code, 128 runs (164 atoms): 131 to 1,145 s each on 16 vCPUs (AMD EPYC, Intel Xeon).", "HSE06 single point in our DFT code, 4 runs (164 atoms): 548 to 1,209 s each on 16 vCPUs (AMD EPYC, Intel Xeon)."]}